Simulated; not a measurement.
{"formula": "SrAl2SiO3N2", "space_group": "P2_12_12_1", "property": "dielectric response", "method": {"name": "r²SCAN perturbation theory, at 0 K", "program": "dft", "known_error": "In our tests against measurements, in r²SCAN, electronic permittivities of main-group and closed-shell compounds were typically 4% too high (65 crystals), and static ones under 20 were 4% off (85, mostly measured at room temperature)."}, "notes": ["The indices and the reflectance, at normal incidence, hold well below the gap and above the vibrations, and the polarisability is by Clausius and Mossotti's relation. A single permittivity is a mean over directions, and the single index and the reflectance follow from the mean electronic permittivity. The principal indices are listed lowest first, and the birefringence is their spread.", "Tensors have x along a and y in the plane of a and b, and a Born tensor is that of the atom at its site's listed position, with a row for each direction of the field. An element's sites are numbered in the structure's order.", "The listed frequencies are harmonic, at Γ and transverse, with each degenerate set given once. Stability away from Γ wasn't calculated.", "The static permittivity is for a cell that keeps its shape, so it leaves out any part from a piezoelectric strain.", "The remaining notes are on the crystal's structure and ground state.", "The gap in r²SCAN is typically 20 to 30% too narrow, by our tests."], "structure": {"cell": {"a": 4.934, "b": 8.066, "c": 11.311}, "sites": [["Sr", "4a", 0.0155, 0.0429, 0.164], ["Al", "4a", 0.0032, 0.1632, 0.8382], ["Al", "4a", 0.0143, 0.4715, 0.0427], ["Si", "4a", 0.0031, 0.2979, 0.5747], ["O", "4a", 0.0452, 0.3466, 0.9169], ["O", "4a", 0.1276, 0.2084, 0.6955], ["O", "4a", 0.1517, 0.3689, 0.1679], ["N", "4a", 0.169, 0.9804, 0.9044], ["N", "4a", 0.21, 0.6565, 0.9922]], "relaxed_in": "r²SCAN", "starting_structure": "a calculated one from the Materials Project"}, "values": {"static_permittivity": 10.6, "electronic_permittivity": 3.28, "ionic_permittivity": 7.33, "refractive_index": 1.81, "principal_refractive_indices": [1.798, 1.809, 1.827], "birefringence": 0.029, "reflectance_below_the_gap": 0.083, "electronic_polarisability_Å3_per_formula_unit": 11.6, "static_permittivity_tensor": [[12.1, 0, 0], [0, 9.39, 0], [0, 0, 10.4]], "electronic_permittivity_tensor": [[3.34, 0, 0], [0, 3.27, 0], [0, 0, 3.23]], "born_charges_e": [{"site": "Sr", "mean": 2.51, "tensor": [[2.49, -0.02, 0.04], [0.02, 2.43, 0.03], [0.01, -0.04, 2.59]]}, {"site": "Al1", "mean": 2.63, "tensor": [[2.44, -0.07, 0.05], [-0.02, 2.79, -0.19], [-0.07, -0.18, 2.67]]}, {"site": "Al2", "mean": 2.52, "tensor": [[2.68, 0.04, -0.2], [-0.04, 2.54, 0], [-0.13, -0.08, 2.35]]}, {"site": "Si", "mean": 3.02, "tensor": [[3.32, 0.16, -0.04], [-0.11, 3.05, 0.06], [0.06, 0.03, 2.68]]}, {"site": "O1", "mean": -2.02, "tensor": [[-1.77, -0.07, 0.02], [-0.04, -2.32, -0.56], [0.08, -0.52, -1.97]]}, {"site": "O2", "mean": -2.01, "tensor": [[-1.61, 0.17, -0.13], [0.19, -1.73, 0.5], [-0.15, 0.58, -2.7]]}, {"site": "O3", "mean": -2.01, "tensor": [[-2.2, 0.2, -0.04], [0.2, -1.9, 0.16], [-0.08, 0.13, -1.93]]}, {"site": "N1", "mean": -2.3, "tensor": [[-2.48, -0.16, -0.09], [-0.26, -2.55, 0.3], [-0.09, 0.3, -1.87]]}, {"site": "N2", "mean": -2.33, "tensor": [[-2.88, 0.11, -0.43], [0.09, -2.31, 0.26], [-0.47, 0.27, -1.81]]}], "infrared_active_frequencies_cm-1": [79, 86, 97, 99, 107, 113, 119, 121, 140, 144, 148, 159, 170, 175, 202, 220, 220, 220, 245, 261, 263, 273, 288, 297, 303, 317, 318, 321, 343, 353, 353, 356, 358, 366, 399, 405, 437, 437, 438, 452, 468, 468, 471, 491, 509, 516, 542, 545, 611, 618, 623, 640, 650, 660, 671, 672, 678, 751, 767, 768, 773, 788, 788, 813, 837, 843, 874, 890, 901, 920, 928, 941, 952, 968, 976, 985, 996, 1007], "permittivity_that_each_adds": [1.2, 0.1, 0.01, 1.07, 0.0, 0.57, 0.47, 0.11, 0.04, 0.01, 0.67, 0.0, 0.44, 0.07, 0.09, 0.01, 0.0, 0.01, 0.01, 0.0, 0.0, 0.01, 0.07, 0.01, 0.04, 0.03, 0.02, 0.02, 0.0, 0.0, 0.31, 0.02, 0.01, 0.01, 0.01, 0.03, 0.03, 0.0, 0.01, 0.23, 0.16, 0.01, 0.0, 0.06, 0.02, 0.04, 0.0, 0.0, 0.02, 0.02, 0.0, 0.04, 0.1, 0.0, 0.0, 0.0, 0.01, 0.04, 0.0, 0.0, 0.21, 0.2, 0.04, 0.06, 0.06, 0.06, 0.14, 0.0, 0.0, 0.01, 0.12, 0.07, 0.0, 0.01, 0.01, 0.02, 0.0, 0.0], "other_optical_frequencies_cm-1": [78, 88, 103, 129, 190, 200, 208, 239, 261, 285, 335, 348, 385, 426, 453, 482, 521, 596, 631, 652, 753, 773, 804, 888, 917, 939, 973], "highest_polar_longitudinal_frequency_cm-1": 1035}, "ground_state": {"method": "r²SCAN", "program": "dft", "energy_above_hull_meV_per_atom": 3, "magnetic_order": "none"}, "notes_on_the_results": {"notes": ["Of the 7.33 that the ions add to the mean permittivity, 1.20 comes from the vibration at 79 cm⁻¹ (kinetic energy 39% O, 30% Sr and 18% N), 1.07 from that at 99 cm⁻¹ (43% Sr, 24% N and 18% O) and 0.67 from that at 148 cm⁻¹ (40% Sr, 31% O, 13% N and 11% Al). The polar vibrations' mean frequency, weighted by what each adds and taken over inverse squares, is 126 cm⁻¹.", "The lowest optical vibration's kinetic energy is 66% Sr, 13% N and 10% Al, and the highest one's 55% N, 21% O and 15% Si."]}, "run_times": {"this_property": ["r²SCAN DFPT Γ-point phonons, permittivity and Born charges with their ground state (36 atoms, 24 k-points, further k-points of its own for the field's response): 2.2 min on 16 vCPUs (AMD EPYC)."]}}